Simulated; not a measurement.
{"material": "amorphous Ti₆₁Hf₃₉ oxide", "nominal_atomic_percent": {"Hf": 13.0, "O": 66.67, "Ti": 20.33}, "how_its_cells_were_made": "The learned potential PET-MAD-S 1.6 cooled 6 melts of about 100 atoms (starting temperature 3800 to 4100 K) at 83 to 91 K/ps, with its pressure corrected to DFT's, to 45% of their starting temperature, and then to 300 K in a few ps. VASP, in r²SCAN+rVV10 without spin, then relaxed each glass's atoms and volume at 0 K. Springs kept the hot anions from pairing. So fast a quench leaves more disorder than a real glass has, and the composition may really crystallise or unmix.", "cell": "Number 3 of 6. One cell's values scatter about the glass's.", "atoms_in_the_cell": {"Hf": 13, "O": 68, "Ti": 21}, "structure": {"method": "A learned potential's quench, last relaxed in r²SCAN+rVV10 by our DFT code.", "cubic_cell_side_angstrom": 10.58, "positions_angstrom": {"Hf": [[9.43, 0.32, 4.59], [5.15, 0.47, 10.54], [9.95, 4.89, 6.18], [7.69, 7.99, 4.79], [5.09, 10.18, 5.79], [7.36, 8.85, 1.86], [10.46, 8.27, 6.89], [8.38, 1.41, 1.0], [9.72, 10.09, 9.38], [4.64, 6.72, 4.49], [0.73, 5.32, 9.07], [0.66, 1.91, 6.93], [6.48, 4.89, 6.66]], "O": [[8.24, 4.17, 5.18], [8.67, 7.64, 3.0], [0.8, 7.58, 2.3], [9.76, 5.12, 3.04], [5.39, 3.6, 5.62], [0.84, 0.61, 5.22], [7.35, 5.11, 2.51], [6.61, 6.32, 5.19], [0.82, 5.74, 4.8], [7.19, 4.76, 10.24], [8.22, 5.46, 7.65], [8.98, 3.29, 1.5], [7.71, 9.87, 3.68], [3.88, 8.69, 4.88], [9.84, 1.4, 10.15], [6.9, 1.81, 10.29], [0.13, 6.33, 7.45], [9.69, 6.05, 10.1], [9.0, 9.32, 5.78], [5.31, 9.01, 1.16], [10.32, 9.99, 3.0], [6.82, 0.91, 5.4], [8.61, 9.89, 0.62], [3.97, 7.66, 9.07], [5.02, 5.25, 3.02], [3.18, 2.64, 3.66], [1.02, 8.41, 5.23], [0.82, 2.9, 2.76], [1.66, 1.52, 8.8], [5.3, 4.73, 8.43], [7.94, 0.11, 8.25], [2.37, 10.07, 3.21], [2.75, 8.72, 1.09], [1.83, 6.67, 10.31], [0.0, 3.73, 7.8], [2.52, 5.03, 8.21], [1.58, 8.4, 8.07], [4.0, 0.53, 1.59], [4.58, 6.28, 6.52], [4.96, 0.13, 3.83], [5.94, 8.1, 3.44], [2.73, 2.28, 6.8], [2.7, 2.61, 0.74], [0.06, 10.38, 7.66], [3.18, 10.39, 6.53], [9.17, 1.63, 6.29], [8.89, 8.31, 8.5], [6.09, 9.51, 9.54], [3.47, 10.28, 9.44], [5.25, 3.76, 0.72], [7.04, 7.16, 0.61], [3.47, 7.39, 2.92], [0.64, 9.25, 10.45], [6.51, 7.22, 8.71], [9.33, 6.88, 5.38], [4.53, 2.1, 9.38], [1.18, 0.75, 1.24], [0.6, 3.82, 10.51], [7.05, 3.05, 7.81], [6.65, 0.42, 1.7], [5.38, 0.77, 7.4], [6.42, 8.8, 6.4], [0.61, 3.37, 5.37], [1.76, 5.17, 2.26], [8.51, 1.67, 3.26], [6.29, 2.83, 3.27], [3.3, 4.98, 4.67], [4.5, 6.4, 0.66]], "Ti": [[7.46, 1.47, 7.08], [0.08, 4.12, 1.72], [1.16, 2.02, 10.41], [2.38, 8.72, 9.59], [10.3, 6.79, 3.62], [3.55, 1.21, 7.94], [1.73, 4.21, 4.12], [2.61, 1.59, 2.17], [2.46, 6.7, 1.45], [6.59, 1.0, 3.51], [3.97, 5.98, 8.17], [5.97, 3.35, 9.64], [8.11, 3.79, 3.33], [8.07, 6.13, 9.4], [5.97, 5.31, 1.29], [4.66, 3.69, 4.01], [4.08, 9.17, 2.69], [0.97, 9.46, 1.8], [7.13, 8.94, 8.12], [2.11, 9.79, 5.07], [5.43, 7.76, 10.28]]}}, "density": {"method": "The volume that VASP's r²SCAN+rVV10 gave after the learned potential's quench.", "known_error": "It was 4% from the measured density (root mean square) in 45 oxide glasses and dense films.", "g_per_cm3": 6.19}, "thermal_conductivity": {"method": "Calculated by the harmonic theory of Allen and Feldman, in r²SCAN+rVV10 without spin, by our plane-wave PAW DFT code. That relaxed the cell's atoms again at its volume, to 0.003 eV/Å, and found its force constants by perturbation theory, at 500 eV and Γ. They were interpolated to 4×4×4 wavevectors, with the long-ranged forces of the Born charges. A mode's diffusivity sums its couplings to the others by the heat flux, and we gave that sum's delta function a Gaussian's standard deviation of 1.2 meV, which is four spacings of the lower half of the modes. The modes have Bose–Einstein statistics, and the structure is frozen at every temperature. Anharmonicity, the long free paths of sound waves, any electrons' heat and a film's interfaces are left out.", "known_error": "It usually reads low, and it failed its check on films. For about 55 bulk oxide glasses at room temperature, it gave a median 0.8 of the measured value, and 0.65 to 1.1 for eight in ten. About a quarter of those were measured as diffusivities, which we multiplied by our own heat capacities. For 19 oxide and nitride films the median was 0.8 too, but that range was 0.5 to 1.6, and it predicted the changes between one laboratory's films no better than assuming none. In–Zn and In–Ga–Zn oxides read 0.45 to 0.75, and no oxide of Hf or Zr could be checked. Other temperatures are nearly unchecked, and the cold values can be much lower still, as Si₃N₄'s was at 100 K.", "at_300_k_w_per_m_k": 0.952, "along_x_y_and_z_at_300_k_w_per_m_k": [0.988, 0.893, 0.974], "by_temperature_w_per_m_k": {"100 K": 0.41, "150 K": 0.607, "200 K": 0.759, "250 K": 0.871, "300 K": 0.952, "400 K": 1.05, "500 K": 1.11, "600 K": 1.15}}, "dielectric_response": {"method": "Perturbation theory in r²SCAN+rVV10 by our DFT code, on a shifted 2×2×2 mesh, with the ions' part from the harmonic modes at Γ. One soft mode can dominate that part in a cell.", "known_error": "These weren't themselves checked against measurements. In 356 oxide cells both constants were a median 2% above those of a method in VASP, whose static constant erred by about 25% against measured oxides. That one was 1.6 to 1.8 times too high for five of nine films with much La or Zr, and only 0.4 to 0.6 of the four highest measured constants, those of Nb₂O₅, SrTa₂O₆, LaLuO₃ and a bismuth borate.", "electronic_dielectric_constant": 5.1, "static_dielectric_constant": 24.7, "mean_born_charges_e": {"Hf": 5.37, "O": -2.58, "Ti": 5.02}}, "run_times": ["r²SCAN+rVV10 relaxation, perturbation theory with a field and Allen–Feldman sums in our DFT code (102 atoms): 644 s on 16 vCPUs (AMD EPYC)."]}